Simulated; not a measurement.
{"material": "amorphous SiO₂/largely crystalline HfO₂ with an oxide layer of 50% B and 50% Ce", "family": "dipole layers between amorphous silica and largely crystalline hafnia", "design": {"dopant": "B", "codopant": "Ce", "share": 50}, "added_cations_1e14_per_cm2": {"B": 3.63, "Ce": 3.63}, "method": "Learned potentials made this structure. NEP89 quenched the two films, and PET-MAD relaxed them, and then, with every mass set to 25 u, melted the middle of the stack at 5000 K, held it at 3200 K for 4.5 ps, cooled it to 1400 K in 9 ps and then to 100 K, and relaxed it. r²SCAN at 500 eV (PAW, Γ point, dipole correction) then relaxed it for up to 12 steps, towards 0.12 eV/Å. Atoms tagged 0 stayed where the potentials put them, and those tagged 2 moved as one body. The undoped stacks' and crystalline oxides' values were calculated beforehand in the DFT code, with the same PAW files. A threshold shift is the vacuum step of a blank, which is the same stack with a layer of HfO₂, less this stack's.", "check_against_measurements": "This method missed its check: for six elements, differences between mean shifts were 0.32 V off, where 0.25 was allowed and predicting no change gives 0.44. That supports a large change's direction, and not its size. The other quantities are unchecked. No measured shift was compared for B. No measured shift was compared for Ce.", "limits": "There is no silicon channel, gate metal or fixed charge, and the layer was put at the interface by hand. The potentials have no explicit long-range electrostatics. PET-MAD's energies favour large dipoles more than r²SCAN's do, so it probably exaggerates differences between layers. The slab's free faces can set its gap. The melt's height is fixed by an assumed volume for each oxide, which the added thickness mostly repeats.", "note": "This is one small glass. Its step scatters from glass to glass by 0.6 to 1.2 V, depending on the layer, so only the mean of many is a prediction. A state's shares are as the DFT code divides it among the atoms, and another division would give other shares.", "zero_of_the_shifts": "The blank only adds HfO₂ to HfO₂, which should shift nothing, yet its vacuum step lies 0.26 ± 0.05 V from that of the stack with no layer, for an unknown cause. So the zero of these shifts is unsure by about that much, and those from the blank were mostly more negative than the measured ones.", "threshold_shift_of_all_cells_V": {"mean": -0.518, "standard_error": 0.064, "cells": 124, "mean_from_the_stack_with_no_layer": -0.257}, "r2SCAN": {"vacuum_step_hafnia_less_silica_eV": -0.856, "slab_gap_eV": 1.298, "highest_filled_state_shares": {"O": 0.94, "Si": 0.0, "Hf": 0.05, "Ce": 0.0, "B": 0.01}, "lowest_empty_state_shares": {"O": 0.03, "Si": 0.0, "Hf": 0.0, "Ce": 0.97, "B": 0.0}, "threshold_shift_V": -0.703, "largest_force_left_eV_per_angstrom": 0.093, "dopants": {"B": {"effective_coordination_number": 2.97, "oxygen_bond_angstrom": 1.372, "share_of_its_oxygens_on_Si": 0.17, "share_of_its_oxygens_on_Hf": 0.58}, "Ce": {"effective_coordination_number": 5.37, "oxygen_bond_angstrom": 2.249, "share_of_its_oxygens_on_Si": 0.53, "share_of_its_oxygens_on_Hf": 0.35}}, "Si_O_Si_bridges": 42, "oxygens_on_one_Si": 12, "O_O_bonds": 0}, "structure_from_the_learned_potentials": {"cell_angstrom": [10.5, 10.5, 29.0], "elements": "O O Si O O O O Si Si O O Si O O O Si O O Si Si Si O O Si O O O Si O O Si Si O O O O O Si Si O O O Si Si O O Si O O Si O O O O O O O O O Si O Si Si O O O O Si Si O O Si O Hf O Hf O Hf Hf O O Hf Hf O O O O Hf O O O O O O O Hf O Hf O Hf O Hf O O Hf O O Hf O O O Hf O Hf O O O O O Hf O O O Hf O O O O Hf Hf O Hf Hf Hf O O O Hf O O O O O Hf Ce B O O O O B Ce O O O O O B O Ce O O Ce O O B", "tags": "0111010001010011100100100000110011000100101011101110101000011010111101111122111211212222112221121111121221112222222211111211121212211212222112221111111111111111111111", "positions_angstrom": [[2.293, 9.936, 7.163], [8.311, 2.225, 11.786], [7.23, 6.402, 11.285], [5.398, 8.585, 13.084], [10.026, 10.475, 7.368], [10.406, 8.281, 11.652], [7.614, 9.796, 6.06], [3.198, 8.731, 6.569], [0.568, 2.601, 8.636], [6.85, 0.834, 13.507], [9.346, 1.275, 5.271], [6.566, 0.683, 15.115], [1.461, 1.271, 8.644], [9.196, 4.045, 5.403], [5.721, 2.832, 12.264], [5.502, 5.969, 9.754], [5.975, 7.31, 10.66], [6.15, 9.936, 8.215], [1.002, 10.329, 8.063], [6.85, 1.667, 12.116], [3.392, 6.002, 7.445], [3.493, 7.612, 7.722], [7.702, 6.255, 12.847], [0.441, 7.893, 5.769], [5.853, 1.203, 6.253], [0.282, 7.858, 7.41], [1.754, 5.787, 7.512], [6.083, 5.442, 6.711], [3.958, 5.656, 10.454], [4.24, 0.075, 9.858], [0.398, 6.431, 8.221], [9.341, 2.633, 6.192], [0.339, 2.502, 12.432], [3.672, 3.069, 10.65], [2.081, 8.043, 5.497], [0.166, 2.857, 7.094], [4.703, 9.292, 6.087], [3.11, 4.294, 9.788], [6.062, 10.117, 6.599], [10.09, 9.16, 5.187], [3.299, 3.972, 13.068], [6.029, 2.026, 8.714], [2.892, 5.168, 14.119], [9.2, 10.286, 5.963], [0.883, 9.398, 9.399], [1.615, 3.791, 9.284], [0.64, 9.605, 10.973], [9.614, 5.577, 7.625], [0.981, 10.433, 14.534], [4.083, 2.834, 12.214], [9.918, 2.53, 9.776], [6.267, 6.156, 8.153], [2.362, 6.562, 13.501], [4.55, 5.86, 6.244], [2.0, 9.532, 11.835], [10.116, 6.56, 5.257], [7.469, 5.895, 5.937], [5.995, 3.833, 6.714], [8.076, 2.392, 7.172], [5.703, 0.545, 9.376], [3.57, 1.385, 12.703], [9.087, 5.544, 6.048], [9.835, 1.936, 11.307], [3.85, 4.76, 8.415], [1.663, 4.535, 15.009], [10.279, 3.042, 16.306], [6.611, 5.041, 10.577], [10.039, 6.827, 11.021], [6.465, 2.39, 7.197], [10.132, 0.331, 11.219], [0.536, 6.493, 9.8], [9.158, 5.819, 13.519], [6.309, 6.477, 19.056], [7.751, 2.199, 20.095], [4.625, 0.485, 21.803], [8.117, 1.747, 23.382], [3.41, 9.09, 14.151], [1.325, 5.954, 19.626], [2.896, 3.044, 17.691], [6.363, 2.898, 23.811], [6.835, 1.997, 16.002], [6.13, 3.044, 17.499], [9.863, 4.332, 22.28], [1.38, 2.04, 18.684], [4.624, 5.735, 21.798], [9.87, 0.456, 23.756], [1.114, 0.49, 21.799], [4.619, 6.994, 23.379], [9.173, 4.49, 14.415], [1.37, 9.679, 17.959], [9.872, 8.148, 23.809], [8.12, 8.463, 21.996], [4.622, 8.462, 21.991], [8.021, 3.269, 18.352], [4.997, 0.334, 15.32], [4.618, 1.747, 23.382], [6.448, 9.523, 20.158], [4.39, 5.602, 19.607], [4.404, 3.422, 16.178], [5.486, 7.347, 17.244], [9.901, 9.645, 20.189], [1.114, 1.747, 23.381], [1.812, 8.239, 16.191], [1.114, 3.214, 21.99], [1.116, 6.998, 23.376], [9.248, 5.26, 17.597], [6.21, 1.489, 19.096], [10.18, 3.23, 18.352], [6.374, 0.456, 23.754], [4.617, 3.209, 21.987], [2.866, 5.705, 23.741], [9.87, 9.584, 22.283], [8.113, 5.74, 21.799], [2.865, 4.328, 22.277], [8.114, 3.213, 21.991], [1.108, 5.738, 21.796], [6.426, 0.597, 10.902], [2.705, 4.441, 20.163], [4.671, 9.124, 17.975], [10.36, 5.084, 15.972], [2.924, 6.946, 20.032], [2.867, 8.145, 23.807], [2.845, 10.124, 20.18], [8.107, 5.483, 19.345], [5.097, 8.01, 15.427], [6.368, 5.705, 23.755], [9.893, 4.478, 20.083], [6.367, 8.146, 23.813], [4.716, 10.497, 19.444], [6.373, 9.58, 22.285], [8.125, 0.489, 21.801], [0.974, 0.299, 19.625], [8.212, 8.875, 19.358], [6.366, 4.332, 22.282], [8.59, 10.197, 17.825], [9.865, 2.899, 23.809], [2.867, 0.456, 23.75], [8.119, 6.995, 23.383], [2.866, 2.896, 23.807], [3.868, 1.188, 18.014], [1.325, 4.535, 17.912], [1.119, 8.464, 21.985], [9.864, 5.706, 23.751], [2.87, 9.58, 22.282], [1.263, 8.358, 14.012], [4.901, 4.671, 15.873], [10.142, 5.735, 12.196], [8.541, 6.899, 10.46], [4.552, 3.728, 18.647], [2.345, 1.829, 16.035], [1.311, 8.364, 17.492], [4.178, 9.934, 11.935], [6.06, 5.026, 16.538], [6.699, 4.099, 20.247], [9.044, 7.144, 19.648], [7.497, 9.964, 15.658], [3.971, 6.271, 17.785], [4.699, 8.478, 14.236], [4.259, 5.457, 14.963], [0.958, 2.127, 14.476], [7.412, 8.297, 17.412], [0.86, 7.31, 18.174], [3.263, 10.242, 16.314], [9.628, 1.72, 19.674], [9.928, 6.815, 14.603], [7.849, 9.53, 16.9]]}, "structure_after_r2SCAN": {"cell_angstrom": [10.5, 10.5, 29.0], "elements": "O O Si O O O O Si Si O O Si O O O Si O O Si Si Si O O Si O O O Si O O Si Si O O O O O Si Si O O O Si Si O O Si O O Si O O O O O O O O O Si O Si Si O O O O Si Si O O Si O Hf O Hf O Hf Hf O O Hf Hf O O O O Hf O O O O O O O Hf O Hf O Hf O Hf O O Hf O O Hf O O O Hf O Hf O O O O O Hf O O O Hf O O O O Hf Hf O Hf Hf Hf O O O Hf O O O O O Hf Ce B O O O O B Ce O O O O O B O Ce O O Ce O O B", "tags": "0111010001010011100100100000110011000100101011101110101000011010111101111122111211212222112221121111121221112222222211111211121212211212222112221111111111111111111111", "positions_angstrom": [[2.293, 9.936, 7.163], [8.193, 2.252, 11.648], [7.196, 6.302, 11.233], [5.424, 8.64, 12.88], [10.026, 10.475, 7.368], [10.216, 8.279, 11.548], [7.614, 9.796, 6.06], [3.198, 8.731, 6.569], [0.568, 2.601, 8.636], [6.954, 0.739, 13.414], [9.346, 1.275, 5.271], [6.508, 0.491, 14.964], [1.461, 1.271, 8.644], [9.196, 4.045, 5.403], [5.647, 2.734, 12.303], [5.453, 5.924, 9.729], [5.976, 7.252, 10.61], [6.15, 9.936, 8.215], [1.002, 10.329, 8.063], [6.791, 1.606, 12.068], [3.392, 6.002, 7.445], [3.493, 7.612, 7.722], [7.691, 6.215, 12.788], [0.441, 7.893, 5.769], [5.853, 1.203, 6.253], [0.282, 7.858, 7.41], [1.754, 5.787, 7.512], [6.083, 5.442, 6.711], [3.89, 5.669, 10.447], [4.172, 0.096, 9.725], [0.398, 6.431, 8.221], [9.341, 2.633, 6.192], [0.245, 2.477, 12.311], [3.731, 3.038, 10.552], [2.081, 8.043, 5.497], [0.166, 2.857, 7.094], [4.703, 9.292, 6.087], [3.097, 4.288, 9.784], [6.062, 10.117, 6.599], [10.09, 9.16, 5.187], [3.161, 3.83, 12.942], [6.029, 2.026, 8.714], [2.81, 5.033, 14.0], [9.2, 10.286, 5.963], [0.844, 9.386, 9.373], [1.599, 3.794, 9.298], [0.473, 9.604, 10.914], [9.614, 5.577, 7.625], [1.047, 10.305, 14.478], [4.024, 2.73, 12.128], [9.858, 2.533, 9.696], [6.267, 6.156, 8.153], [2.32, 6.418, 13.333], [4.55, 5.86, 6.244], [1.81, 9.54, 11.801], [10.116, 6.56, 5.257], [7.469, 5.895, 5.937], [5.995, 3.833, 6.714], [8.076, 2.392, 7.172], [5.666, 0.552, 9.339], [3.511, 1.257, 12.524], [9.087, 5.544, 6.048], [9.717, 1.937, 11.211], [3.85, 4.76, 8.415], [1.599, 4.44, 14.924], [10.202, 2.835, 16.075], [6.516, 4.951, 10.558], [9.981, 6.777, 10.969], [6.465, 2.39, 7.197], [9.949, 0.318, 11.114], [0.552, 6.494, 9.798], [9.141, 5.804, 13.498], [6.159, 6.284, 18.88], [7.623, 1.793, 19.839], [4.412, 0.142, 21.492], [7.904, 1.404, 23.071], [3.381, 8.927, 13.893], [0.938, 5.68, 19.322], [2.737, 2.829, 17.573], [6.15, 2.555, 23.5], [6.721, 1.776, 15.892], [5.958, 2.792, 17.387], [9.65, 3.99, 21.968], [1.21, 1.704, 18.4], [4.411, 5.392, 21.486], [9.657, 0.114, 23.445], [0.901, 0.148, 21.487], [4.406, 6.652, 23.068], [9.193, 4.482, 14.377], [1.092, 9.203, 17.727], [9.66, 7.805, 23.498], [7.907, 8.12, 21.685], [4.409, 8.119, 21.679], [7.9, 2.892, 18.113], [4.932, 0.137, 15.063], [4.405, 1.404, 23.071], [6.263, 9.19, 19.862], [4.093, 5.454, 19.318], [4.293, 3.229, 16.048], [5.384, 7.091, 16.931], [9.69, 9.283, 19.909], [0.902, 1.405, 23.07], [1.878, 8.042, 15.886], [0.901, 2.872, 21.678], [0.903, 6.655, 23.065], [9.029, 4.94, 17.399], [6.028, 1.188, 18.87], [9.995, 2.886, 18.091], [6.161, 0.114, 23.442], [4.404, 2.866, 21.676], [2.653, 5.362, 23.43], [9.657, 9.242, 21.971], [7.9, 5.398, 21.488], [2.652, 3.985, 21.966], [7.901, 2.871, 21.68], [0.896, 5.395, 21.485], [6.334, 0.549, 10.865], [2.435, 4.203, 19.814], [4.534, 8.906, 17.632], [10.378, 5.132, 15.984], [2.52, 6.714, 19.639], [2.654, 7.802, 23.496], [2.649, 9.791, 19.858], [7.906, 5.143, 19.103], [5.087, 7.798, 15.124], [6.155, 5.362, 23.444], [9.71, 4.127, 19.817], [6.154, 7.804, 23.501], [4.538, 10.191, 19.167], [6.16, 9.238, 21.974], [7.912, 0.147, 21.489], [0.766, -0.06, 19.321], [8.033, 8.425, 19.129], [6.153, 3.989, 21.97], [8.412, 9.88, 17.697], [9.652, 2.556, 23.498], [2.654, 0.113, 23.438], [7.906, 6.652, 23.072], [2.653, 2.554, 23.496], [3.718, 0.99, 17.818], [1.093, 4.277, 17.685], [0.906, 8.122, 21.674], [9.651, 5.364, 23.44], [2.657, 9.238, 21.971], [1.206, 8.231, 13.79], [4.815, 4.462, 15.734], [10.161, 5.764, 12.195], [8.51, 6.7, 10.358], [4.384, 3.562, 18.492], [2.273, 1.71, 15.845], [1.16, 7.994, 17.072], [4.046, 9.822, 11.742], [5.969, 4.826, 16.406], [6.553, 3.729, 19.925], [9.064, 6.737, 19.398], [7.418, 9.74, 15.483], [3.824, 6.085, 17.478], [4.698, 8.4, 14.0], [4.212, 5.262, 14.805], [0.799, 2.056, 14.381], [7.328, 7.963, 17.136], [0.587, 6.797, 17.412], [3.12, 10.124, 16.02], [9.5, 1.355, 19.416], [9.893, 6.828, 14.573], [7.734, 9.247, 16.71]]}, "run_times": ["melt and quench of 2 cells with the learned potential PET-MAD, 64 runs (166 atoms): 3,548 to 6,232 s each on 4 vCPUs (AMD EPYC, Intel Xeon).", "r²SCAN relaxation, 127 runs (166 atoms): 503 to 9,206 s each on 16 vCPUs (AMD EPYC, Intel Xeon).", "HSE06 single point, 4 runs (166 atoms): 653 to 1,732 s each on 16 vCPUs (AMD EPYC, Intel Xeon)."]}